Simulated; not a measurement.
{"material": "amorphous Si₉₃Sr₇ oxynitride with 90% N", "family": "silicate glasses and oxynitrides", "design": {"base": "Si", "second": "Sr", "second_percent": 7, "third": null, "third_percent": 0, "fourth": null, "fourth_percent": 0, "nitrogen": 90}, "nominal_atomic_percent": {"N": 51.39, "O": 5.71, "Si": 39.9, "Sr": 3.0}, "method": "One cell of this glass, which learned potentials quenched from the melt and DFT then relaxed. One cell's values scatter about the glass's. Springs kept the hot anions from pairing. So fast a quench leaves more disorder than a real glass has, and the composition may really crystallise or unmix. VASP then calculated the cells in r²SCAN+rVV10 at one k-point, without spin. A cell counts as relaxed if no force is over 0.15 eV/Å. A learned potential proposes how the ions follow a strain or a field, and directions in which it slides are pinned. That can leave one cell's modulus a fifth too high. The moduli are Voigt's averages, an upper bound. Neighbours are counted within 1.32 times the cation's usual distance to its three nearest anions, and their means are over the cations. The mean bond length averages each kind of bond's median. The formation energy is from the elements' crystals and molecules, whose runs had their own cutoff and k-meshes, with no correction. The electrons' responses are plain r²SCAN's. The spectrum is of independent electrons on a finer mesh, with the empty bands raised by HSE06's shift. Tauc's line is fitted where α is 30,000 to 200,000 per cm, and no gap is given where it ends well below the cells' lowest transitions. The index is at 633 nm, from ε∞ in a finite field, with that spectrum's dispersion.", "check_against_measurements": {"summary": "Against measurements on dense films and bulk glasses of oxides and oxynitrides, this method's mean error, and its root-mean-square error in a change, were: density 1% low and 5% (45 cases); Young's modulus 18% low and 21% (29 cases); index 1% high and 3% (34 cases); dielectric constant κ 3% low and 37% (76 cases); Tauc gap 13% low and 23% (31 cases, and 1 with no value). Over amorphous materials of all sorts, they were 1% high and 2% for 50 bond lengths, and 1% high and 13% for 53 coordination numbers. No formation energy or thermal conductivity was compared.", "properties": {"density": {"bar": "met", "least_change_taken_as_resolved": "12%"}, "Young's modulus": {"bar": "missed, with an error in a change of 21% (23% among films), against a bar of 11% and 64% for predicting no change", "least_change_taken_as_resolved": "26%"}, "refractive index": {"bar": "missed, with an error in a change of 4.1% among films, against a bar of 3.5% and 19% for predicting no change", "least_change_taken_as_resolved": "7%"}, "dielectric constant κ": {"bar": "missed, with an error in a change of 37% (45% among films), against a bar of 15% and 90% for predicting no change", "least_change_taken_as_resolved": "45%"}, "Tauc gap": {"bar": "missed, with an error in a change of 23%, against a bar of 9% and 39% for predicting no change", "least_change_taken_as_resolved": "26%"}, "mean bond length": {"bar": "missed, with an error in a change of 2.7% among films, against a bar of 2% and 22% for predicting no change", "least_change_taken_as_resolved": "4%"}, "mean coordination number": {"bar": "missed, with an error in a change of 13% (15% among films), against a bar of 10% and 69% for predicting no change", "least_change_taken_as_resolved": "17%"}}}, "atoms_in_the_cell": {"N": 50, "O": 6, "Si": 39, "Sr": 3}, "density_g_per_cm3": 3.138, "youngs_modulus_gpa": 222.16, "mean_coordination": 4.262, "mean_bond_length_angstrom": 1.858, "formation_energy_ev_per_atom": -1.286, "static_dielectric_constant": 9.104, "refractive_index": 1.983, "tauc_gap_ev": 4.425, "bulk_modulus_gpa": 144.037, "shear_modulus_gpa": 89.369, "electronic_dielectric_constant": 3.823, "hse06_gap_between_levels_at_gamma_ev": 3.633, "failures": [], "structure_from_the_learned_potential": {"cubic_cell_side_angstrom": 10.444, "positions_angstrom": {"N": [[10.122, 1.932, 1.646], [9.875, 8.068, 4.215], [6.085, 0.403, 8.147], [8.758, 6.547, 6.249], [9.743, 7.316, 10.08], [1.917, 5.998, 10.032], [10.214, 4.095, 6.058], [7.433, 5.255, 9.846], [8.814, 5.506, 3.329], [3.304, 4.958, 2.606], [2.487, 3.881, 5.47], [2.607, 3.715, 8.626], [7.226, 7.632, 3.956], [1.597, 5.908, 7.12], [1.141, 1.77, 6.827], [2.251, 0.637, 0.532], [3.844, 7.288, 1.259], [0.665, 6.755, 2.006], [6.32, 0.929, 4.424], [7.833, 4.116, 7.498], [5.841, 2.629, 6.347], [2.289, 2.244, 2.902], [1.773, 8.646, 0.152], [4.552, 3.1, 3.642], [4.648, 5.072, 0.02], [6.946, 7.921, 8.308], [4.203, 2.644, 0.958], [6.263, 4.72, 2.032], [5.918, 7.058, 6.272], [0.73, 9.563, 2.676], [10.089, 5.018, 8.685], [8.599, 0.093, 3.761], [4.851, 9.086, 4.684], [7.074, 3.763, 4.657], [8.55, 1.747, 6.145], [10.301, 1.993, 4.188], [0.877, 4.25, 3.204], [8.646, 8.745, 1.742], [5.996, 9.406, 2.156], [2.622, 7.905, 3.67], [9.634, 4.65, 0.925], [5.567, 2.98, 8.948], [3.797, 0.167, 2.994], [7.965, 2.776, 2.413], [7.869, 9.422, 6.461], [6.429, 7.334, 0.912], [3.636, 1.612, 7.16], [4.52, 9.619, 10.273], [4.107, 7.108, 8.746], [8.258, 2.601, 9.949]], "O": [[0.979, 6.316, 4.681], [4.861, 6.539, 3.776], [10.184, 10.086, 0.119], [2.275, 10.012, 8.298], [8.074, 9.745, 9.544], [2.363, 9.919, 5.598]], "Si": [[7.45, 3.136, 6.197], [5.298, 1.754, 7.652], [9.063, 8.872, 0.089], [9.56, 9.32, 3.096], [4.684, 3.978, 2.146], [5.426, 7.291, 7.886], [7.52, 7.685, 6.689], [5.042, 8.5, 0.95], [2.912, 9.755, 9.9], [7.155, 8.139, 2.256], [0.959, 7.605, 3.464], [10.309, 5.274, 2.402], [7.808, 0.352, 5.295], [4.172, 3.545, 9.806], [2.39, 0.493, 6.915], [3.228, 9.418, 4.192], [3.594, 6.424, 10.196], [1.23, 5.073, 5.704], [1.084, 9.922, 1.092], [1.468, 5.175, 8.603], [9.15, 5.635, 10.018], [5.63, 7.581, 4.693], [8.926, 3.053, 0.979], [9.255, 5.001, 7.149], [0.953, 7.182, 0.356], [5.399, 10.247, 3.527], [8.711, 6.801, 4.443], [2.818, 3.696, 3.731], [0.71, 2.644, 2.868], [9.056, 1.612, 3.095], [7.252, 3.683, 9.075], [2.57, 2.962, 6.973], [5.743, 2.573, 4.653], [7.169, 9.649, 8.14], [6.251, 5.658, 0.587], [10.2, 2.358, 5.817], [7.543, 4.296, 3.147], [3.555, 6.633, 2.816], [3.208, 1.382, 1.817]], "Sr": [[0.692, 8.053, 6.679], [6.324, 0.978, 0.227], [0.264, 1.784, 9.372]]}}, "structure_relaxed_by_dft": {"cubic_cell_side_angstrom": 10.447, "positions_angstrom": {"N": [[10.123, 1.927, 1.656], [9.879, 8.073, 4.21], [6.085, 0.407, 8.161], [8.766, 6.552, 6.246], [9.744, 7.315, 10.086], [1.916, 5.998, 10.034], [10.211, 4.09, 6.049], [7.435, 5.261, 9.843], [8.813, 5.506, 3.328], [3.305, 4.966, 2.609], [2.493, 3.883, 5.475], [2.621, 3.728, 8.628], [7.232, 7.642, 3.957], [1.568, 5.899, 7.114], [1.142, 1.768, 6.83], [2.253, 0.642, 0.535], [3.844, 7.299, 1.254], [0.671, 6.747, 2.005], [6.314, 0.93, 4.439], [7.843, 4.119, 7.5], [5.836, 2.635, 6.349], [2.299, 2.249, 2.894], [1.77, 8.651, 0.163], [4.557, 3.107, 3.632], [4.647, 5.067, 0.04], [6.932, 7.932, 8.304], [4.209, 2.64, 0.95], [6.27, 4.723, 2.026], [5.923, 7.038, 6.266], [0.733, 9.552, 2.679], [10.094, 5.008, 8.689], [8.589, 0.095, 3.765], [4.855, 9.082, 4.694], [7.066, 3.78, 4.66], [8.544, 1.755, 6.138], [10.311, 1.973, 4.193], [0.879, 4.237, 3.198], [8.652, 8.751, 1.745], [5.996, 9.418, 2.158], [2.621, 7.903, 3.678], [9.636, 4.646, 0.928], [5.58, 2.985, 8.951], [3.797, 0.167, 3.006], [7.96, 2.776, 2.423], [7.881, 9.433, 6.472], [6.434, 7.34, 0.916], [3.635, 1.61, 7.178], [4.522, 9.625, 10.273], [4.112, 7.089, 8.751], [8.261, 2.602, 9.956]], "O": [[0.963, 6.312, 4.67], [4.864, 6.549, 3.766], [10.184, 10.098, 0.12], [2.267, 10.006, 8.305], [8.08, 9.743, 9.542], [2.364, 9.92, 5.604]], "Si": [[7.444, 3.15, 6.196], [5.304, 1.758, 7.656], [9.067, 8.871, 0.092], [9.56, 9.333, 3.101], [4.685, 3.988, 2.125], [5.422, 7.281, 7.876], [7.523, 7.689, 6.688], [5.047, 8.507, 0.948], [2.909, 9.754, 9.913], [7.159, 8.153, 2.258], [0.957, 7.623, 3.45], [10.314, 5.272, 2.406], [7.802, 0.36, 5.305], [4.182, 3.541, 9.808], [2.391, 0.492, 6.925], [3.23, 9.415, 4.197], [3.594, 6.421, 10.206], [1.224, 5.067, 5.689], [1.082, 9.935, 1.093], [1.467, 5.178, 8.607], [9.154, 5.628, 10.018], [5.641, 7.576, 4.692], [8.923, 3.053, 0.988], [9.265, 5.006, 7.147], [0.953, 7.183, 0.359], [5.397, 10.248, 3.538], [8.717, 6.806, 4.439], [2.816, 3.703, 3.727], [0.718, 2.625, 2.877], [9.053, 1.612, 3.104], [7.26, 3.684, 9.074], [2.577, 2.967, 6.98], [5.74, 2.581, 4.652], [7.17, 9.656, 8.139], [6.258, 5.663, 0.586], [10.195, 2.353, 5.818], [7.538, 4.301, 3.147], [3.554, 6.64, 2.81], [3.221, 1.381, 1.818]], "Sr": [[0.694, 8.058, 6.661], [6.352, 0.97, 0.234], [0.289, 1.82, 9.399]]}}, "run_times": ["melt and quench on the learned potential PET-MAD-S 1.6 (with VASP's single points, to correct its pressure), 6 runs (98 to 100 atoms): 5,324 to 6,811 s each on 4 vCPUs (AMD EPYC, Intel Xeon).", "r²SCAN+rVV10 relaxation in VASP, 6 runs (98 to 100 atoms): 162 to 477 s each on 16 vCPUs (AMD EPYC, Intel Xeon).", "r²SCAN response to a field in VASP, 4 runs (98 to 100 atoms): 480 to 808 s each on 16 vCPUs (AMD EPYC, Intel Xeon).", "r²SCAN+rVV10 force constants in VASP, 4 runs (98 to 100 atoms): 355 to 902 s each on 16 vCPUs (AMD EPYC, Intel Xeon).", "r²SCAN+rVV10 elastic constants in VASP, 6 runs (98 to 100 atoms): 506 to 709 s each on 16 vCPUs (AMD EPYC, Intel Xeon).", "HSE06 levels in VASP, 4 runs (98 to 100 atoms): 111 to 177 s each on 16 vCPUs (AMD EPYC, Intel Xeon).", "r²SCAN optical spectrum in VASP, 4 runs (98 to 100 atoms): 295 to 484 s each on 16 vCPUs (AMD EPYC, Intel Xeon)."]}